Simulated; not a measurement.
{"formula": "Sr2Pd3PtBi4", "space_group": "P-4m2", "property": "band gap", "method": {"name": "HSE06, without phonons or spin–orbit coupling, but for the values that name the coupling", "program": "dft", "known_error": "In our tests HSE06 closed several narrow gaps, of up to 0.3 eV, and an optical one of 0.75 eV. A zero can also be false where the real crystal has a lower symmetry."}, "values": {"band_gap_eV": 0.0, "band_gap_with_spin_orbit_eV": 0.0}, "structure": {"cell": {"a": 4.84, "c": 10.754}, "sites": [["Sr", "2g", 0, 0.5, 0.2355], ["Pd", "1a", 0, 0, 0], ["Pd", "2g", 0, 0.5, 0.6277], ["Pt", "1b", 0.5, 0.5, 0], ["Bi", "1c", 0.5, 0.5, 0.5], ["Bi", "1d", 0, 0, 0.5], ["Bi", "2g", 0, 0.5, 0.8766]], "relaxed_in": "r²SCAN+rVV10", "starting_structure": "a calculated one from the Alexandria database"}, "ground_state": {"method": "r²SCAN+rVV10", "program": "dft", "energy_above_hull_meV_per_atom": 22, "band_gap_eV": 0.0, "band_gap_with_spin_orbit_eV": 0.0, "magnetic_order": "none"}, "notes_on_the_results": {"notes": ["When HSE06 is made self-consistent with spin–orbit coupling, there is still no gap."]}, "run_times": {"this_property": ["HSE06 single point with band energies (10 atoms, 64 k-points, bands at 5 k-points): 46 s on 16 vCPUs (AMD EPYC).", "r²SCAN+SOC single point with band energies (10 atoms, 100 k-points, with a search for the band edges over many further k-points): 38 s on 16 vCPUs (AMD EPYC).", "HSE06+SOC single point with band energies (10 atoms, 64 k-points, bands at 2 k-points): 3.3 min on 32 vCPUs (AMD EPYC).", "r²SCAN single point, 2 runs (10 atoms): 11 s (75 k-points) and 33 s (384 k-points) on 4 vCPUs (AMD EPYC).", "r²SCAN single point with band energies (10 atoms, 192 k-points, bands at 101 k-points): 20 s on 16 vCPUs (AMD EPYC).", "Together these used 2.3 vCPU-hours."]}}